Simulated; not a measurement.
{"formula": "Ce2InGe2", "space_group": "P4/mbm", "property": "a calculation that gave no result", "of": {"calculation": "small strains"}, "method": {"name": "small strains, for the crystal as relaxed in r²SCAN", "program": "The DFT code for the ground state"}, "notes": ["The remaining notes are on the crystal's structure and ground state.", "r²SCAN leaves the 4f electron of trivalent Ce at the Fermi level, which can make an insulator a metal. A partly filled 4f shell has several states in r²SCAN, and a calculation can end in one that is up to 0.1 eV per atom above the lowest.", "r²SCAN can give a metal moments that are too large, or that the real one lacks, and can choose the wrong order."], "caution": "The crystal's structure or ground state is in some doubt; see the notes after the results.", "structure": {"cell": {"a": 7.578, "c": 4.37}, "sites": [["Ce", "4g", 0.1814, 0.6814, 0], ["In", "2b", 0, 0, 0.5], ["Ge", "4h", 0.3832, 0.8832, 0.5]], "relaxed_in": "r²SCAN", "starting_structure": "a measured one from the Crystallography Open Database"}, "ground_state": {"method": "r²SCAN", "program": "dft", "energy_above_hull_meV_per_atom": 0, "magnetic_order": "antiferromagnetic", "kind_of_order_is_decided_in_this_method": false}, "notes_on_the_results": {"notes": ["A strained cell's electrons did not reach self-consistency.", "The remaining notes are on the crystal's structure and ground state.", "The magnetic order is undecided, since the lowest states are too close to rank with confidence."]}, "run_times": {"this_calculation": ["r²SCAN relaxation in a fixed cell for the elastic constants, with its SCF unconverged, 5 runs (20 atoms, 300 k-points, spin-polarised): 7.5 to 40 min each on 16 vCPUs (AMD EPYC), summing to 1.8 h.", "r²SCAN relaxation in a fixed cell for the elastic constants, 2 runs (20 atoms, 300 k-points, spin-polarised): 20 min (5 steps) and 22 min (4 steps) on 16 vCPUs (AMD EPYC).", "Together these used 39 vCPU-hours."]}}